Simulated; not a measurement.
{"material": "amorphous HfSiO₄", "defect": "interstitial Pt", "method": "These results are calculated by density functional theory, in the hybrid HSE06 unless a key names another functional. The film is modelled by 6 periodic cells, with no surface, which were chosen from 8 for a low energy, a wide gap and few dangling bonds. First the learned potential PET-MAD-S 1.6 quenched them from the melt at about 70 K/ps, with springs to keep hot anions from pairing. r²SCAN then aged each by keeping whichever of over 100 local disturbances lowered it, and r²SCAN+rVV10 relaxed it to zero stress. Plain r²SCAN then relaxed its atoms once more. Each site is a random hollow of a cell. The film only relaxes about the defect, and isn't melted or annealed with it, so an impurity that was there during growth may be bonded otherwise. The search can move the defect by a bond or more, and to another place at each charge. Our plane-wave PAW DFT code relaxed each charge at fixed volume and spin, first in r²SCAN (500 eV) from distorted starts and from the neighbouring charges' structures, and then in HSE06 (450 eV) from the best of those, at Γ. Spin–orbit coupling and zero-point motion are left out. Charged cells have Kumagai and Oba's correction, and vertical levels that of Gake et al., both in our own code, with the film's dielectric constants from perturbation theory in r²SCAN, at Γ in one to three of its cells.", "known_error": "In our tests, mostly on vacancies, H and main-group guests in oxides and nitrides, a site's thermodynamic level in HSE06 moved by 0.05 eV in VASP at the same structures (root mean square), by 0.2 in a cell four times as large, and by 0.2 with 60% more starts, which moved a mean of six sites by 0.1. Most hardly moved, and a few by 1 eV or more. Those starts moved HSE06's vertical levels by 0.4 eV, and formation energies in both HSE06 and r²SCAN by 0.2, apart from two sites in Si₃N₄. Where we compared them, HSE06's gaps of such cells lay from about 1.5 eV under measured ones (SiO₂ and AlN) to about 1 over (Nb₂O₅), so whether a level near an edge is in a real film's gap isn't settled.", "check_against_measurements": "In HSE06, eleven vertical levels in amorphous oxides were 0.9 eV from measured absorption, photoemission and detrapping energies (root mean square), which misses our bar of 0.6, though an absorption also has the attraction that these leave out. The error in a change was 1.2 eV, against 2.1 for predicting none. HSE06's thermodynamic levels in two silicate glasses failed against redox potentials in melts: under 80% of pairs were in order, and changes were worse than predicting none. A melt compensates each charge and these cells don't, and the errors follow the defect's charge, by about 1 eV for each unit.", "definitions": "A level is the Fermi level at which two relaxed charges are equal in energy, whatever barrier lies between them. A vertical level keeps the atoms of its first charge, and has no attraction between electron and hole. Each method's edges are its own highest filled and lowest empty levels of the same cell with nothing added. They can be tail states, and they and the film's own traps can lie on the miscoordinated atoms that a fast quench leaves. U is the level at which a charge gains an electron less that at which it loses one. It is given only at sites where every carrier is on or beside the defect, and the spin on the Pt changes in both steps with no bond between anions made or broken, so its mean needn't be the difference of the mean levels. A carrier counts as spread if under about half of it lies in a sphere of 15 atoms' volume. So small a cell can't hold a shallow, hydrogen-like state. A state with no unpaired electron is spin-restricted. Each method has its own state of each charge, which is the lowest that it found, except that one with a spread carrier has to be 0.7 eV lower to count, and one with a carrier trapped elsewhere 0.5 eV. Charges that weren't tried can be lower, as the film itself can trap further carriers. A bond is any contact within 0.45 Å of the covalent radii's sum that no third atom bridges at over 80°. Formation energies have the Fermi level at the method's own valence edge, and exchange atoms with fcc Pt. They leave out what the glass itself gained, where undoing the defect shows a gain. If the Pt held all the change, its formal valence would be the charge. An atom's spin or share is that in its Voronoi cell.", "charges_tried": ["+3", "+2", "+1", "0", "−1"], "charges_left_out_as_too_large_for_the_cell": ["+4"], "site": "1 of 6", "place_angstrom": [4.06, 8.47, 1.93], "the_host_cells_atoms_by_number_of_bonds_in_r2scan": {"Hf": {"5": 2, "6": 12, "7": 2, "8": 2}, "O": {"2": 36, "3": 31, "4": 5}, "Si": {"4": 17, "5": 1}}, "structure_before_relaxing_made_from_the_r2scan_host": {"lattice_angstrom": [[11.572, 0.355, 0.356], [0.357, 11.033, -0.283], [0.352, -0.285, 11.253]], "positions_angstrom": {"Hf1": [3.25, 3.2, 6.67], "Hf2": [8.77, 5.44, 6.01], "Hf3": [0.59, 6.2, 6.61], "Hf4": [2.67, 8.62, 6.15], "Hf5": [2.84, 6.57, 9.41], "Hf6": [0.67, 9.71, -0.12], "Hf7": [3.5, 2.41, 3.36], "Hf8": [0.32, 1.63, 1.77], "Hf9": [6.57, 3.13, 6.55], "Hf10": [3.47, 0.75, 0.31], "Hf11": [0.49, 3.52, 4.79], "Hf12": [5.27, 6.72, 6.67], "Hf13": [10.59, 7.65, 10.1], "Hf14": [1.68, 0.74, 9.2], "Hf15": [11.48, 4.37, 10.07], "Hf16": [1.31, 0.48, 5.88], "Hf17": [6.05, 4.79, 9.26], "Hf18": [9.54, 1.51, 6.75], "O19": [0.95, 11.45, 3.17], "O20": [2.25, 2.2, 5.0], "O21": [1.36, 9.3, 1.7], "O22": [9.23, 7.22, 6.86], "O23": [10.44, 0.63, 1.52], "O24": [2.72, 4.37, 1.02], "O25": [3.57, 7.61, -0.39], "O26": [12.03, 2.6, 9.55], "O27": [6.79, 7.86, 6.3], "O28": [2.51, 6.87, 7.48], "O29": [1.27, 7.74, 10.05], "O30": [8.77, 8.81, 4.76], "O31": [7.35, 1.3, 6.93], "O32": [4.82, 6.25, 8.56], "O33": [0.79, 5.78, 1.98], "O34": [4.19, 7.6, 5.08], "O35": [7.98, 6.93, 1.69], "O36": [8.7, 7.55, 10.51], "O37": [-0.24, 2.93, 3.08], "O38": [8.14, 6.01, 4.29], "O39": [10.87, 5.4, 5.78], "O40": [4.35, 8.7, 7.47], "O41": [11.38, 2.32, 6.17], "O42": [5.96, 10.83, 7.88], "O43": [2.33, 1.64, 7.45], "O44": [4.88, 3.63, 7.69], "O45": [1.59, -0.82, 7.57], "O46": [10.54, 9.04, 8.75], "O47": [7.94, 2.31, 10.97], "O48": [0.63, 8.27, 6.69], "O49": [7.37, 4.51, 2.29], "O50": [1.61, 0.21, 11.35], "O51": [9.88, 5.38, 2.55], "O52": [4.13, 5.16, 5.46], "O53": [1.75, 9.58, 4.54], "O54": [8.53, -0.8, 2.84], "O55": [9.13, 0.39, 5.13], "O56": [3.86, 10.68, 9.33], "O57": [8.26, 9.83, 7.06], "O58": [7.31, 3.33, 8.68], "O59": [2.26, 4.65, 9.83], "O60": [8.8, 3.46, 6.42], "O61": [4.78, 4.02, 10.45], "O62": [3.35, 6.24, 2.9], "O63": [3.01, 2.12, 10.37], "O64": [1.59, 4.37, 6.51], "O65": [11.44, 6.11, 8.83], "O66": [4.05, 9.95, 0.64], "O67": [9.31, 1.62, 8.73], "O68": [11.15, 5.99, 11.46], "O69": [11.04, 9.53, 3.81], "O70": [12.18, 10.65, 9.55], "O71": [4.76, 1.98, 5.74], "O72": [7.08, 1.96, 2.25], "O73": [11.33, 11.1, 6.94], "O74": [7.05, 5.64, 10.69], "O75": [2.15, 4.15, 3.54], "O76": [9.59, 4.01, 9.84], "O77": [5.38, 1.24, 0.36], "O78": [3.33, -0.32, 5.83], "O79": [6.33, 10.63, 5.29], "O80": [10.3, 9.41, 0.4], "O81": [6.86, 3.3, 4.59], "O82": [6.02, 8.14, 0.68], "O83": [4.99, 3.48, 2.77], "O84": [5.7, 8.91, 9.7], "O85": [4.37, 0.65, 3.6], "O86": [2.46, 1.77, 1.84], "O87": [7.9, 0.17, 0.53], "O88": [1.85, 6.72, 5.0], "O89": [11.48, 3.96, 0.87], "O90": [6.81, 5.27, 6.91], "Si91": [6.59, 3.31, 3.01], "Si92": [7.07, 10.86, 6.71], "Si93": [3.26, 3.67, 10.72], "Si94": [2.26, 5.2, 2.3], "Si95": [9.12, -0.37, 1.41], "Si96": [0.91, 9.81, 3.16], "Si97": [11.12, 5.43, 1.56], "Si98": [4.96, 9.76, 8.54], "Si99": [8.31, 8.41, 6.26], "Si100": [9.52, 10.05, 4.04], "Si101": [4.74, 8.7, -0.11], "Si102": [7.26, 7.19, 0.26], "Si103": [11.75, 9.94, 8.05], "Si104": [6.94, 1.49, 0.7], "Si105": [8.58, 2.77, 9.56], "Si106": [3.35, 6.29, 4.53], "Si107": [4.61, 0.39, 5.17], "Si108": [8.31, 5.74, 2.7], "Pt109": [4.06, 8.47, 1.93]}}, "gap_in_hse06_ev": 5.88, "gap_in_r2scan_ev": 4.72, "levels": [{"charges": "+3/+2", "above_valence_edge_in_hse06_ev": 0.56, "below_conduction_edge_in_hse06_ev": 5.32, "above_valence_edge_in_r2scan_ev": -0.05}, {"charges": "+2/+1", "above_valence_edge_in_hse06_ev": 2.53, "below_conduction_edge_in_hse06_ev": 3.35, "above_valence_edge_in_r2scan_ev": 1.59}, {"charges": "+1/0", "above_valence_edge_in_hse06_ev": 2.29, "below_conduction_edge_in_hse06_ev": 3.59, "above_valence_edge_in_r2scan_ev": 1.45}, {"charges": "0/−1", "above_valence_edge_in_hse06_ev": 4.87, "below_conduction_edge_in_hse06_ev": 1.01, "above_valence_edge_in_r2scan_ev": 3.83}, {"charges": "+2/0", "above_valence_edge_in_hse06_ev": 2.41, "below_conduction_edge_in_hse06_ev": 3.47, "above_valence_edge_in_r2scan_ev": 1.52}], "vertical_levels": [{"from_charge": "+3", "to_charge": "+2", "above_valence_edge_in_hse06_ev": 2.11, "below_conduction_edge_in_hse06_ev": 3.77}, {"from_charge": "+2", "to_charge": "+3", "above_valence_edge_in_hse06_ev": -0.62, "below_conduction_edge_in_hse06_ev": 6.5, "notes_on_hse06": ["Here it lies within the valence band."]}, {"from_charge": "+2", "to_charge": "+1", "above_valence_edge_in_hse06_ev": 4.74, "below_conduction_edge_in_hse06_ev": 1.14}, {"from_charge": "+1", "to_charge": "+2", "above_valence_edge_in_hse06_ev": -0.13, "below_conduction_edge_in_hse06_ev": 6.01, "notes_on_hse06": ["Here it lies within the valence band."]}, {"from_charge": "+1", "to_charge": "0", "above_valence_edge_in_hse06_ev": 3.8, "below_conduction_edge_in_hse06_ev": 2.07}, {"from_charge": "0", "to_charge": "+1", "above_valence_edge_in_hse06_ev": 0.96, "below_conduction_edge_in_hse06_ev": 4.92}, {"from_charge": "−1", "to_charge": "0", "above_valence_edge_in_hse06_ev": 1.45, "below_conduction_edge_in_hse06_ev": 4.43}], "u_by_charge_in_hse06_ev": {"+2": 1.96, "+1": -0.24, "0": 2.58}, "states_in_hse06": [{"charge": "+3", "unpaired_electrons": 1, "carriers": "on or beside the defect", "lowest_of_the_charges_tried_at_fermi_levels": "below 0.56 eV", "formation_energy_in_r2scan_ev": -0.32, "correction_included_in_hse06_ev": 2.48, "bonds_of_the_added_Pt": "O at 2.00, O at 2.00, O at 2.06, O at 2.10, O at 2.32 Å", "atoms_with_most_spin": [{"atom": "Pt109", "spin": 0.67}, {"atom": "O66", "spin": 0.12, "from_the_added_atom_angstrom": 2.3, "bonds": "Si at 1.64, Hf at 2.06, Pt at 2.32 Å"}, {"atom": "O21", "spin": 0.11, "from_the_added_atom_angstrom": 2.1, "bonds": "Si at 1.67, Pt at 2.06, Hf at 2.09 Å"}], "unpaired_electrons_tried_in_either_method": [1, 3], "starts": {"HSE06": 1, "r²SCAN": 22}, "largest_force_ev_per_angstrom": 0.047, "relaxed_positions_of_atoms_that_moved_over_0.15_angstrom": {"Hf3": [0.31, 6.59, 6.66], "Hf4": [2.77, 8.6, 5.92], "Hf6": [0.57, 9.88, -0.29], "Hf8": [0.37, 1.87, 1.48], "Hf11": [0.54, 3.69, 4.97], "Hf13": [10.72, 7.59, 10.15], "Hf16": [1.28, 0.66, 5.96], "O19": [1.24, 11.18, 3.73], "O20": [2.28, 2.34, 5.05], "O21": [1.53, 9.57, 1.54], "O22": [9.44, 7.28, 6.84], "O24": [2.58, 4.24, 1.09], "O25": [3.6, 7.58, -0.03], "O27": [6.99, 7.69, 6.2], "O28": [2.22, 7.16, 7.62], "O29": [1.33, 7.75, 10.26], "O30": [8.95, 8.82, 4.74], "O34": [4.18, 7.32, 5.04], "O37": [0.35, 2.91, 3.08], "O40": [4.45, 8.68, 7.29], "O41": [11.35, 2.48, 6.21], "O46": [11.14, 8.64, 8.45], "O48": [0.69, 8.61, 6.06], "O49": [7.15, 4.63, 2.35], "O50": [1.62, 0.3, 11.23], "O51": [9.79, 5.13, 2.49], "O52": [4.13, 5.01, 5.59], "O53": [2.35, 8.79, 3.67], "O55": [9.36, 0.36, 5.17], "O61": [4.74, 4.23, 10.58], "O62": [3.25, 6.41, 2.76], "O69": [11.21, 9.48, 3.68], "O71": [4.74, 1.87, 5.94], "O73": [11.43, 11.28, 7.01], "O75": [2.37, 4.54, 3.76], "O78": [3.18, -0.42, 5.65], "O79": [6.22, 10.53, 5.36], "O80": [10.26, 9.54, 0.29], "O81": [6.71, 3.37, 4.65], "O82": [6.19, 8.23, 0.64], "O83": [4.84, 3.51, 2.83], "O84": [5.57, 8.76, 9.63], "O88": [1.83, 6.62, 5.15], "Si91": [6.44, 3.38, 3.07], "Si96": [1.1, 9.71, 3.14], "Si100": [9.71, 10.05, 4.03], "Si103": [11.97, 9.96, 7.84], "Si106": [3.21, 5.98, 4.6], "Pt109": [3.03, 8.2, 1.89]}}, {"charge": "+2", "unpaired_electrons": 0, "carriers": "on or beside the defect", "lowest_of_the_charges_tried_at_fermi_levels": "above 0.56 eV and below 2.41 eV", "formation_energy_in_r2scan_ev": -0.37, "correction_included_in_hse06_ev": 1.29, "bonds_of_the_added_Pt": "O at 2.00, O at 2.04, O at 2.04, O at 2.15 Å", "other_minima": [{"uncorrected_energy_over_this_in_hse06_ev": 0.76, "unpaired_electrons": 2}], "unpaired_electrons_tried_in_either_method": [0, 2], "starts": {"HSE06": 2, "r²SCAN": 23}, "largest_force_ev_per_angstrom": 0.032, "relaxed_positions_of_atoms_that_moved_over_0.15_angstrom": {"Hf3": [0.3, 6.57, 6.66], "Hf4": [2.73, 8.56, 5.9], "Hf6": [0.58, 9.88, -0.27], "Hf7": [3.37, 2.33, 3.35], "Hf8": [0.37, 1.86, 1.46], "Hf10": [3.55, 0.82, 0.18], "Hf11": [0.54, 3.67, 4.96], "Hf16": [1.26, 0.63, 5.96], "O19": [1.24, 11.16, 3.74], "O21": [1.58, 9.61, 1.54], "O22": [9.46, 7.28, 6.79], "O24": [2.55, 4.27, 1.07], "O25": [3.49, 7.64, -0.04], "O27": [7.0, 7.67, 6.19], "O28": [2.19, 7.17, 7.63], "O29": [1.28, 7.75, 10.25], "O30": [8.93, 8.82, 4.69], "O32": [4.67, 6.26, 8.51], "O33": [0.65, 5.68, 2.08], "O34": [4.16, 7.29, 5.05], "O37": [0.28, 2.84, 3.09], "O40": [4.44, 8.67, 7.26], "O42": [6.07, 10.7, 7.97], "O46": [11.08, 8.64, 8.46], "O47": [8.02, 2.44, 11.04], "O48": [0.64, 8.56, 6.07], "O49": [7.1, 4.64, 2.36], "O50": [1.63, 0.3, 11.21], "O51": [9.74, 5.11, 2.45], "O52": [4.12, 4.96, 5.58], "O53": [2.21, 8.69, 3.74], "O55": [9.32, 0.36, 5.15], "O61": [4.7, 4.28, 10.56], "O66": [4.24, 10.06, 0.56], "O69": [11.16, 9.52, 3.59], "O71": [4.73, 1.84, 5.95], "O73": [11.4, 11.25, 7.01], "O75": [2.31, 4.45, 3.76], "O77": [5.41, 1.4, 0.28], "O78": [3.16, -0.45, 5.63], "O79": [6.21, 10.5, 5.37], "O80": [10.25, 9.56, 0.3], "O81": [6.7, 3.34, 4.65], "O83": [4.82, 3.47, 2.83], "O84": [5.48, 8.66, 9.6], "O87": [7.91, 0.31, 0.57], "O88": [1.82, 6.54, 5.16], "Si91": [6.42, 3.36, 3.07], "Si96": [1.08, 9.7, 3.13], "Si99": [8.45, 8.4, 6.17], "Si100": [9.67, 10.07, 3.99], "Si103": [11.95, 9.93, 7.85], "Si106": [3.22, 5.93, 4.58], "Pt109": [2.78, 8.01, 1.95]}}, {"charge": "+1", "unpaired_electrons": 1, "carriers": "on or beside the defect", "formation_energy_in_r2scan_ev": 1.22, "correction_included_in_hse06_ev": 0.49, "bonds_of_the_added_Pt": "O at 1.98, O at 2.00, O at 2.29 Å", "atoms_with_most_spin": [{"atom": "Pt109", "spin": 0.74}, {"atom": "O25", "spin": 0.15, "from_the_added_atom_angstrom": 2.3, "bonds": "Si at 1.65, Hf at 2.07, Pt at 2.29 Å"}], "unpaired_electrons_tried_in_either_method": [1, 3], "starts": {"HSE06": 1, "r²SCAN": 15}, "largest_force_ev_per_angstrom": 0.04, "relaxed_positions_of_atoms_that_moved_over_0.15_angstrom": {"O19": [0.81, 11.37, 3.05], "O21": [1.05, 9.03, 1.84], "O25": [3.63, 7.97, -0.42], "O30": [8.54, 8.85, 4.75], "O32": [4.88, 6.3, 8.7], "O36": [8.77, 7.37, 10.37], "O42": [5.83, 10.94, 7.77], "O66": [4.7, 10.03, 0.63], "O69": [10.89, 9.47, 4.02], "O74": [7.22, 5.39, 10.69], "O77": [5.33, 1.41, 0.34], "O82": [6.16, 7.93, 0.49], "O84": [5.93, 8.99, 9.51], "Si96": [0.71, 9.76, 3.27], "Si101": [5.08, 8.75, -0.3], "Si102": [7.42, 6.98, 0.17], "Pt109": [2.93, 9.35, 1.27]}}, {"charge": "0", "unpaired_electrons": 0, "carriers": "on or beside the defect", "lowest_of_the_charges_tried_at_fermi_levels": "above 2.41 eV and below 4.87 eV", "formation_energy_in_r2scan_ev": 2.67, "bonds_of_the_added_Pt": "O at 1.98, O at 1.98, Hf at 2.64 Å", "unpaired_electrons_tried_in_either_method": [0, 2], "starts": {"HSE06": 1, "r²SCAN": 23}, "largest_force_ev_per_angstrom": 0.034, "relaxed_positions_of_atoms_that_moved_over_0.15_angstrom": {"O19": [0.76, 11.42, 3.19], "O21": [0.91, 9.08, 1.89], "O25": [3.75, 7.65, -0.5], "O30": [8.51, 8.87, 4.76], "O35": [8.13, 6.87, 1.61], "O36": [8.8, 7.36, 10.36], "O42": [5.83, 10.91, 7.82], "O50": [1.5, 0.36, 11.3], "O55": [8.98, 0.43, 5.16], "O66": [4.57, 9.92, 0.65], "O69": [10.88, 9.51, 4.17], "O74": [7.16, 5.45, 10.68], "O82": [6.21, 8.0, 0.54], "O84": [5.88, 8.95, 9.57], "Si96": [0.69, 9.79, 3.33], "Si100": [9.37, 10.06, 4.11], "Si101": [5.01, 8.64, -0.26], "Si102": [7.42, 7.02, 0.17], "Pt109": [2.78, 9.49, 1.38]}}, {"charge": "−1", "unpaired_electrons": 1, "carriers": "on or beside the defect", "lowest_of_the_charges_tried_at_fermi_levels": "above 4.87 eV", "formation_energy_in_r2scan_ev": 6.49, "correction_included_in_hse06_ev": -0.25, "bonds_of_the_added_Pt": "O at 2.27, Si at 2.27, Hf at 2.73 Å", "atoms_with_most_spin": [{"atom": "Pt109", "spin": 0.66}, {"atom": "O74", "spin": 0.13, "from_the_added_atom_angstrom": 2.3, "bonds": "Si at 1.65, Hf at 2.07, Pt at 2.27 Å"}], "other_minima": [{"uncorrected_energy_over_this_in_hse06_ev": 0.17, "unpaired_electrons": 1}], "unpaired_electrons_tried_in_either_method": [1], "starts": {"HSE06": 2, "r²SCAN": 27}, "largest_force_ev_per_angstrom": 0.016, "relaxed_positions_of_atoms_that_moved_over_0.15_angstrom": {"Hf5": [2.88, 6.79, 9.5], "Hf6": [0.97, 9.46, -0.24], "Hf16": [1.48, 0.48, 5.8], "O19": [1.1, 11.41, 3.15], "O25": [2.66, 8.93, -1.2], "O29": [1.01, 7.3, 10.18], "O36": [8.66, 7.22, 10.49], "O45": [1.74, -0.69, 7.45], "O46": [10.28, 8.93, 8.82], "O48": [0.59, 8.24, 6.87], "O56": [3.98, 10.9, 9.22], "O61": [4.73, 3.85, 10.42], "O63": [2.86, 2.14, 10.4], "O65": [11.3, 6.0, 8.81], "O66": [4.14, 10.06, 0.73], "O68": [10.98, 5.81, 11.48], "O70": [12.22, 10.43, 9.47], "O73": [11.17, 10.97, 7.05], "O74": [6.58, 5.82, 10.99], "O78": [3.41, -0.22, 5.63], "O82": [6.35, 8.59, 0.71], "O85": [4.54, 0.88, 3.56], "Si101": [4.88, 8.83, 0.01], "Si103": [11.44, 9.81, 8.13], "Si107": [4.72, 0.51, 5.11], "Pt109": [4.16, 6.71, 0.41]}}]}